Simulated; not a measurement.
{"formula": "RbIn5S8", "space_group": "C2/m", "property": "point defect", "of": {"defect": "S on In's site", "site": ["In", "4i", 0.2111, 0, 0.8389]}, "method": {"name": "r²SCAN supercell at one k-point, searched from several starting structures in PBEsol, corrected for its size, and set against HSE06's band edges", "program": "VASP 6.6.1, with our DFT code for the band edges and the permittivity, and pydefect 0.10.1 for the correction"}, "notes": ["Only the nearest neighbours are listed, so longer bonds may be left out.", "The remaining notes are on the crystal's structure and ground state.", "The gap in r²SCAN is typically 20 to 30% too narrow, by our tests."], "structure": {"cell": {"a": 19.122, "b": 3.883, "c": 9.346, "beta": 103.11}, "sites": [["Rb", "2a", 0, 0, 0], ["In", "2d", 0, 0.5, 0.5], ["In", "4i", 0.1484, 0, 0.4224], ["In", "4i", 0.2111, 0, 0.8389], ["S", "4i", 0.0837, 0, 0.6313], ["S", "4i", 0.2634, 0, 0.3469], ["S", "4i", 0.3345, 0, 0.0209], ["S", "4i", 0.4264, 0, 0.705]], "relaxed_in": "r²SCAN", "starting_structure": "a calculated one from the Materials Project"}, "values": {"host_band_gap_eV": 2.33, "stable_charges": [1, -1], "further_charges_may_be_stable": true, "transition_levels": [{"charges": "+1/-1", "above_valence_band_eV": 1.46, "below_conduction_band_eV": 0.87}], "formation_energy_with_fermi_level_at_valence_band_top_eV": {"+1": -0.01, "0": 1.5, "-1": 2.91}, "formation_energy_with_fermi_level_in_mid_gap_eV": 1.16, "growth_for_these_energies": {"favours_the_defect": "most", "chemical_potentials_from_elements_at_0_K_eV": {"S": 0.0, "In": -1.92}, "in_equilibrium_with": ["elemental S", "solid RbIn₃S₅ from the Materials Project"]}, "opposite_growth": {"chemical_potentials_from_elements_at_0_K_eV": {"S": -0.95, "In": -0.49}, "in_equilibrium_with": ["solid RbIn₃S₅ from the Materials Project", "solid RbIn₇S₉ from OQMD"], "adds_to_formation_energy_eV": 2.38}, "capture_of_a_carrier": {"charge_before": -1, "captures": "hole", "zero_phonon_line_eV": 1.41, "relaxation_energy_eV": 0.62, "mean_phonon_energy_meV": 18, "huang_rhys_factor": 35.2, "classical_barrier_to_nonradiative_capture_eV": 0.25, "emission_peak_if_radiative_eV": 0.79, "emission_width_at_300_K_eV": 0.43}}, "ground_state": {"method": "r²SCAN", "program": "our DFT code", "energy_above_hull_meV_per_atom": 0, "magnetic_order": "none"}, "notes_on_the_results": {"notes": ["Charges from +3 to −1 were calculated, in a supercell of 56 atoms whose images lie 11.2 Å apart. There, at one mean-value k-point, away from Γ, VASP relaxed 20 defect structures with PBEsol, and then, with r²SCAN, the best at each charge that the defect held. A relaxation stops, often at its first step in the second functional, once it is predicted to gain under 4 meV more in the first or 8 meV in the second, and that gain is counted. One that runs out of steps may have up to 50 meV left. The size correction (after Kumagai and Oba) uses a static permittivity of 16 to 29 by axis. Of three sites it is on the one that is lowest at a charge of +3, by 0.26 and 0.58 eV in PBEsol. Its other charges were started only there, and on another site its levels may differ.", "Aligned by the mean electrostatic potential, HSE06's valence-band top lies 0.36 eV below r²SCAN's, and its conduction-band bottom 0.05 eV above r²SCAN's, whose gap is 1.93 eV with the supercell's settings. Unless it is said below, a deep level stays put while those edges move, so its depth changes by that edge's shift.", "The level (+1/−1) takes more than one electron at once, but there the charge 0 lies 0.05 eV higher, so near that a negative U isn't shown.", "At a charge of +1, it has 3 S at 2.09 to 2.13 Å, where In had 6 S at 2.58 to 2.75 Å (of which 3 S are now 3.04 to 3.23 Å away), and lies 0.5 Å off the site. At a charge of −1, it has 2 S at 2.05 to 2.09 Å, where In had 6 S at 2.58 to 2.75 Å (of which 4 S are now 3.00 to 3.47 Å away), and lies 0.8 Å off the site.", "At a charge of −1 the defect can capture a hole from the valence-band top, which frees 1.41 eV. The atoms then move, by 6.0 amu^½ Å in mass-weighted distance, and give 0.62 eV to phonons, so the emission peaks at 0.79 eV. Of that relaxation, 0.18 eV is the correction for the cell's size, mostly for the ions' polarisation beyond it. The motion and its forces are only those within the cell. By the forces that set off that motion, the phonons' mean energy is 18 meV, and so the Huang–Rhys factor is 35. That makes the band 0.25 eV wide at half its height in the cold, and 0.43 eV at 300 K. The two states' parabolas cross 0.25 eV up, which is the classical barrier to capture without light. Any error in HSE06's gap passes into these energies. This capture is at the level (0/−1), 1.41 eV above the valence-band top and 0.92 eV below the conduction-band bottom. That isn't among the levels above, since the state at a charge of 0 misses being stable by 0.05 eV where it comes nearest. In that state, with one unpaired electron and 69% of the atoms' spin on two S, it has 2 S at 2.06 Å, where In had 6 S at 2.58 to 2.75 Å (of which 4 S are now 2.90 to 3.27 Å away), and lies 0.4 Å off the site. Stiff modes rule the phonons' mean energy, so the Huang–Rhys factor is a lower bound. The hole is taken from its band's edge, though by this method it first traps itself in this crystal, by 0.22 eV, which would lower the zero-phonon line by as much. In our tests in GaN, this method's emission peaks were 0.15 to 0.9 eV too low.", "With the Fermi level less than 0.01 eV above the valence-band top its energy is below zero, so it would form until it had pushed the Fermi level back."], "on_the_method": {"known_error": "This sort of defect wasn't checked systematically, but donors' levels deeper than 0.1 eV were 0.4 eV from measured ones on average, and anion vacancies' 0.6 eV; formation energies were 0.5 eV off for Schottky and Frenkel pairs, nearly all in halides, and a like calculation of neutral oxygen vacancies was 0.8 eV off."}}, "run_times": {"this_property": ["Our DFT code, r²SCAN single point (14 atoms, 24 k-points): 11 s on 4 vCPUs (Intel Xeon).", "Our DFT code, HSE06 single point with band energies (14 atoms, 36 k-points, bands at 3 k-points): 2.3 min on 16 vCPUs (Intel Xeon).", "Our DFT code, r²SCAN single point with band energies (14 atoms, 60 k-points, bands at 4 k-points): 16 s on 4 vCPUs (Intel Xeon).", "Our DFT code, r²SCAN DFPT Γ-point phonons, permittivity and Born charges with their ground state (14 atoms, 60 k-points, further k-points of its own for the field's response): 54 s on 16 vCPUs (AMD EPYC).", "Our DFT code, r²SCAN DFPT Γ-point phonons with their ground state (14 atoms, 192 k-points): 65 s on 16 vCPUs (AMD EPYC).", "pydefect, finite-size charge corrections, 20 runs: 2 to 3 s each on 4 vCPUs, summing to 42 s.", "Its runs, timed or not, include those on the perfect crystal, and any on an element, but not those behind its hull of competing phases."]}}